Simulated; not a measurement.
{"formula": "Sc2BiTe", "space_group": "R3m", "property": "orbital make-up of the electronic states", "method": {"name": "r²SCAN+rVV10, with Löwdin's projections of the states", "program": "our DFT code", "known_error": "In our tests on 61 crystals, our DFT code and VASP agreed within 0.05 eV on a centre and 1 point on a share nine times in ten, but another choice of orbitals often changes a share by 10 to 60% of itself, and typically moves a centre by 0.1 eV, or by 0.3 for an early metal's d and 0.7 for a metal's p."}, "notes": ["Our DFT code projects the states on free atoms' orbitals, made orthogonal by Löwdin's method, and our own script averages over energy, so counts and shares are approximate.", "A shell's centre is the mean energy of the middle 80% of its filled states, over all its element's atoms, and its marks are the means around their 10% and 90% points. Its count includes its share of the bonds, so a formally empty shell has one too.", "Energies are from the Fermi level, and states are counted down to −17 eV. A shell may have gaps between its marks, so its centre is a mean and needn't be a level. Weight in a distant band can pull a mark far out, and the centre too.", "Densities of states are of both spins, and are converged to about 5%, except beside narrow peaks and in dips. Those at the Fermi level are averaged over about 0.1 eV, so beside a steep edge they take in its tail.", "The rest of the states lies in shells that aren't named, such as most elements' outer s, or in no orbital, as between the atoms. Most metals' empty p shells aren't projected on, so their neighbours' counts and shares take in part of that weight.", "The d shell of Sc is wide enough to take in part of the neighbours' states, so its weight in the filled states and at the Fermi level can be too high.", "These states are calculated without spin–orbit coupling, which would split Bi 6p and Te 5p."], "caution": "The crystal's structure or ground state is in some doubt; see the notes after the results.", "structure": {"cell": {"a": 4.105, "c": 21.662}, "sites": [["Sc", "3a", 0, 0, 0], ["Sc", "3a", 0, 0, 0.1715], ["Bi", "3a", 0, 0, 0.5831], ["Te", "3a", 0, 0, 0.754]], "relaxed_in": "r²SCAN+rVV10", "starting_structure": "a calculated one from the Alexandria database"}, "values": {"filled_shells": {"Sc 3d": {"electrons_per_atom": 1.9, "centre_eV": -2.32, "lower_mark_eV": -6.7, "upper_mark_eV": -0.2}, "Bi 6s": {"electrons_per_atom": 1.7, "centre_eV": -11.35, "lower_mark_eV": -11.9, "upper_mark_eV": -10.2}, "Bi 6p": {"electrons_per_atom": 4.0, "centre_eV": -2.82, "lower_mark_eV": -4.8, "upper_mark_eV": -1.5}, "Te 5s": {"electrons_per_atom": 1.7, "centre_eV": -12.38, "lower_mark_eV": -12.9, "upper_mark_eV": -11.2}, "Te 5p": {"electrons_per_atom": 4.7, "centre_eV": -4.05, "lower_mark_eV": -5.4, "upper_mark_eV": -2.5}}, "states_at_the_fermi_level_per_eV_per_atom": 0.48, "mean_states_per_eV_per_atom_in_ranges_from_the_fermi_level": {"−1.5 to 0 eV": 0.3, "−0.3 to 0 eV": 0.51, "0 to 0.3 eV": 0.5, "0 to 1.5 eV": 1.02}, "shares_at_the_fermi_level_percent": {"Sc 3d": 85, "Bi 6p": 2, "Te 5p": 2, "the rest": 11}, "states_at_the_fermi_level_per_eV_per_atom_of_its_element": {"Sc 3d": 0.83, "Bi 6s": 0.002, "Bi 6p": 0.043, "Te 5s": 0.003, "Te 5p": 0.036}}, "ground_state": {"method": "r²SCAN+rVV10", "program": "our DFT code", "energy_above_hull_meV_per_atom": 99, "magnetic_order": "ferromagnetic", "kind_of_order_is_decided_in_this_method": false}, "notes_on_the_results": {"notes": ["Within 1.5 eV of the Fermi level the density of states, per eV and atom and averaged over about 0.1 eV, is highest (1.91) at the upper end of that range. Within 1.5 eV of the Fermi level it is lowest (0.11) at −0.75 eV.", "The remaining notes are on the crystal's structure and ground state.", "The crystal lies 99 meV per atom above another structure of this formula, one from OQMD in space group Pbcm.", "The magnetic order is undecided, since the lowest states are too close to rank with confidence. DFT often gives a metal weak moments that the real one lacks, so this one's may not be real."]}, "run_times": {"this_property": ["Our DFT code, r²SCAN+rVV10 single point with density of states (4 atoms, 10×10×10 k-mesh, 19×19×19 k-mesh for the density of states, spin-polarised): 78 s on 16 vCPUs (AMD EPYC)."]}}